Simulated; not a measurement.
{"formula": "Sr3In2P4", "space_group": "Pnnm", "property": "Seebeck coefficient against doping and temperature", "of": {"carriers": "electrons"}, "method": {"name": "Boltzmann equation at a constant relaxation time, on r²SCAN's bands with spin–orbit coupling and without rVV10", "program": "The DFT code and BoltzTraP2 26.3.1", "known_error": "In our only tests with gaps over 1 eV in r²SCAN, on three oxides and TiCoSb, whose gaps reach 2.2 eV, it fell short of all 14 measured coefficients, typically by a third. Our checks add no k-points between the lines that a note describes, so a value can occasionally be off by several times what they show, above all where many bands cross near an edge, as in a supercell."}, "notes": ["Each mass is that of one parabolic band with as many electrons and the same conductivity or Seebeck coefficient. Those are of the electrons alone, and count the undoped crystal's own among them.", "While one sign of carrier conducts, the coefficient depends on how the relaxation time changes with energy, and not on its length. The second set of values has scattering in proportion to the density of states, which in doped crystals missed measurements by more, nearly always falling short, and sometimes had the wrong sign.", "Doping only moves the Fermi level in the static crystal's bands, which is crude at 10²¹ per cm³. Phonon drag and polarons are left out, and whether the crystal can be so doped or so heated isn't calculated."], "caution": "Some of these results are doubtful; see the notes after them.", "structure": {"cell": {"a": 6.849, "b": 16.289, "c": 4.297}, "sites": [["Sr", "2a", 0, 0, 0], ["Sr", "4g", 0.2883, 0.1985, 0], ["In", "4g", 0.1341, 0.4146, 0], ["P", "4g", 0.2388, 0.5676, 0], ["P", "4g", 0.2453, 0.8339, 0]], "relaxed_in": "r²SCAN+rVV10", "starting_structure": "a calculated one from the Materials Project"}, "values": {"net_doping_per_cm3": [1e+18, 1e+19, 1e+20, 1e+21], "seebeck_coefficient_microvolt_per_K": {"300 K": [-304, -153, -108, -15], "600 K": [-488, -306, -169, -31], "900 K": [-570, -386, -211, -48]}, "seebeck_coefficient_with_scattering_by_density_of_states_microvolt_per_K": {"300 K": [-227, -58, 1, -11], "600 K": [-346, -158, -43, -24], "900 K": [-432, -243, -96, -32]}, "seebeck_coefficient_by_axis_microvolt_per_K": {"a": {"300 K": [-287, -122, -67, -7], "600 K": [-428, -243, -117, -11], "900 K": [-504, -323, -158, -26]}, "b": {"300 K": [-276, -109, -52, null], "600 K": [-411, -227, -108, null], "900 K": [-477, -310, -152, null]}, "c": {"300 K": [-325, -182, -121, -17], "600 K": [-524, -339, -184, -34], "900 K": [-595, -408, -224, -50]}}, "conductivity_over_relaxation_time_1e18_per_ohm_m_s": {"300 K": [0.12, 1.1, 6.8, 46], "600 K": [0.083, 0.79, 6.4, 45], "900 K": [0.068, 0.66, 6.0, 43]}, "conductivity_over_relaxation_time_by_axis_1e18_per_ohm_m_s": {"a": {"300 K": [0.11, 0.88, 3.2, 10], "600 K": [0.055, 0.49, 2.7, 9.6], "900 K": [0.033, 0.31, 2.3, 9.1]}, "b": {"300 K": [0.073, 0.54, 1.5, null], "600 K": [0.032, 0.28, 1.4, null], "900 K": [0.018, 0.17, 1.1, null]}, "c": {"300 K": [0.19, 1.8, 16, 120], "600 K": [0.16, 1.6, 15, 120], "900 K": [0.15, 1.5, 14, 120]}}, "undoped_seebeck_coefficient_microvolt_per_K": {"600 K": -300, "900 K": -219}, "undoped_seebeck_coefficient_with_scattering_by_density_of_states_microvolt_per_K": {"600 K": -710, "900 K": -458}, "undoped_seebeck_coefficient_by_axis_microvolt_per_K": {"a": {"600 K": -415, "900 K": -98}, "b": {"600 K": null, "900 K": null}, "c": {"600 K": -378, "900 K": -336}}, "undoped_conductivity_over_relaxation_time_1e18_per_ohm_m_s": {"600 K": 0.0002, "900 K": 0.011}, "undoped_conductivity_over_relaxation_time_by_axis_1e18_per_ohm_m_s": {"a": {"600 K": 0.00012, "900 K": 0.0058}, "b": {"600 K": 0.00011, "900 K": 0.0047}, "c": {"600 K": 0.00038, "900 K": 0.023}}, "undoped_carriers_of_each_sign_per_cm3": {"600 K": 1600000000000000.0, "900 K": 1.1e+17}, "fermi_level_above_the_conduction_band_bottom_eV": {"300 K": [-0.02, 0.06, 0.18, 0.47], "600 K": [-0.13, -0.01, 0.14, 0.47], "900 K": [-0.28, -0.1, 0.1, 0.47]}, "conductivity_mass_in_electron_masses": {"300 K": [0.23, 0.27, 0.41, 0.61], "600 K": [0.34, 0.36, 0.44, 0.63], "900 K": [0.42, 0.43, 0.47, 0.65]}, "seebeck_mass_in_electron_masses": {"300 K": [0.23, 0.29, 0.85, 0.51], "600 K": [0.48, 0.54, 0.79, 0.52], "900 K": [0.65, 0.67, 0.76, 0.54]}, "highest_power_factor_over_relaxation_time_1e10_W_per_m_K2_s": {"300 K": 8.3, "600 K": 20, "900 K": 29}, "doping_at_that_power_factor_per_cm3": {"300 K": 1e+20, "600 K": 2e+20, "900 K": 2e+20}, "seebeck_coefficient_at_that_power_factor_microvolt_per_K": {"300 K": -95, "600 K": -136, "900 K": -159}, "with_a_coefficient_of_at_least_100_microvolt_per_K": {"highest_power_factor_over_relaxation_time_1e10_W_per_m_K2_s": {"300 K": 8.2}, "doping_at_that_power_factor_per_cm3": {"300 K": 1e+20}, "seebeck_coefficient_at_that_power_factor_microvolt_per_K": {"300 K": -101}}, "gap_of_these_bands_eV": 1.0}, "ground_state": {"method": "r²SCAN+rVV10", "program": "dft", "energy_above_hull_meV_per_atom": 0, "magnetic_order": "none"}, "notes_on_the_results": {"notes": ["The undoped crystal's own electrons and holes change the coefficient by 10 μV/K or more up to 10¹⁸ per cm³ at 900 K, and the second set's often at heavier doping and lower temperature too. Those values hang on the gap, and on giving electrons and holes the same relaxation time. r²SCAN usually makes a gap too narrow. HSE06 gives these bands a gap of 1.33 eV.", "The bands have a gap of 1.00 eV, against a gap of 1.01 eV without spin–orbit coupling.", "The sums count the calculated bands' states within 1.2 eV of the band edges, with BoltzTraP2's limit on the Fermi function's argument (fd._FD_XMAX) set to 60. For the second set, our script finds the mean squared velocity at each energy in bins of 0.005 meV, on up to eight randomly shifted k-meshes.", "BoltzTraP2 interpolated the bands from 355 k-points that symmetry leaves distinct, and misses further points near the edges by about 2 meV. The crystal's lattice planes lie up to 16.3 Å apart, so each k-point near a band edge was put on a line of 16 across the zone, at right angles to those planes. As a check, the sums were repeated with lines of half as many, and with a Fourier series that is smoother from one line to the next, each time with other random shifts. That changes the given tables of Seebeck coefficients and conductivities by 3% or less, with a coefficient's size taken as at least 86 μV/K and at most 500. Any that it changes by over 5%, or doesn't give, is null, as is an axis's coefficient wherever its conductivity is. So is any mass or power factor that rests on one, or itself changes by over 10%, or whose best doping isn't settled.", "The undoped values hang on the gap, and the coefficient above all on the assumption that electrons and holes have the same relaxation time. At 600 K they hold only for a perfect crystal, since a real one's defects can outnumber so few carriers. At 300 K so few carriers cross the gap that they aren't given.", "The values without an axis are for grains of all orientations side by side. It can conduct under 5% as well along b as it does at best, so the coefficient there is of little use, and a few carriers of the other sign can set it.", "The highest power factor is sought among the dopings of 10¹⁷ to 10²¹ per cm³ that give the coefficient the carriers' own sign, and leave the Fermi level within 0.5 eV of the gap. At 300 K its coefficient is under 100 μV/K in size, so the carriers' own conduction of heat would leave a poor thermoelectric.", "The remaining notes are on the crystal's structure and ground state.", "Learned potentials relaxed some other structures of this formula and put them higher, and DFT didn't calculate them, so one may still be lower.", "At its size, the gap in r²SCAN+rVV10 is typically 20 to 40% too narrow, by our tests, and can be under half the real one."]}, "run_times": {"this_property": ["r²SCAN single point, 2 runs (18 atoms): 14 s (24 k-points) and 25 s (84 k-points) on 4 vCPUs (AMD EPYC).", "r²SCAN single point with band energies (18 atoms, 24 k-points, bands at 44 k-points): 10 s on 16 vCPUs (AMD EPYC).", "r²SCAN single point with band energies (18 atoms, 24 k-points, bands at 4 k-points): 10 s on 4 vCPUs (AMD EPYC).", "r²SCAN+SOC single point with band energies, 5 runs (18 atoms, 24 k-points): from 20 s (bands at 9 k-points) to 5.0 min (bands at 231 k-points) on 16 vCPUs, summing to 7.7 min.", "BoltzTraP2, band interpolation and Boltzmann transport, 3 runs (18 atoms, 14 bands): from 12 s to 17 s (both of those: 355 irreducible k-points) on 4 vCPUs (Intel Xeon), summing to 44 s.", "Together these used 2.2 vCPU-hours."]}}